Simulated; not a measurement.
{"material": "amorphous SiO₂/largely crystalline HfO₂ with an oxide layer of 75% Sn and 25% Ca", "family": "dipole layers between amorphous silica and largely crystalline hafnia", "design": {"dopant": "Ca", "codopant": "Sn", "share": 75}, "added_cations_1e14_per_cm2": {"Ca": 1.81, "Sn": 5.44}, "method": "Learned potentials made this structure. NEP89 quenched the two films, and PET-MAD relaxed them, and then, with every mass set to 25 u, melted the middle of the stack at 5000 K, held it at 3200 K for 4.5 ps, cooled it to 1400 K in 9 ps and then to 100 K, and relaxed it. r²SCAN at 500 eV (PAW, Γ point, dipole correction) then relaxed it for up to 12 steps, towards 0.12 eV/Å. Atoms tagged 0 stayed where the potentials put them, and those tagged 2 moved as one body. The undoped stacks' and crystalline oxides' values were calculated beforehand in the DFT code, with the same PAW files. A threshold shift is the vacuum step of a blank, which is the same stack with a layer of HfO₂, less this stack's.", "check_against_measurements": "This method missed its check: for six elements, differences between mean shifts were 0.32 V off, where 0.25 was allowed and predicting no change gives 0.44. That supports a large change's direction, and not its size. The other quantities are unchecked. No measured shift was compared for Ca. No measured shift was compared for Sn.", "limits": "There is no silicon channel, gate metal or fixed charge, and the layer was put at the interface by hand. The potentials have no explicit long-range electrostatics. PET-MAD's energies favour large dipoles more than r²SCAN's do, so it probably exaggerates differences between layers. The slab's free faces can set its gap. The melt's height is fixed by an assumed volume for each oxide, which the added thickness mostly repeats.", "note": "This is one small glass. Its step scatters from glass to glass by 0.6 to 1.2 V, depending on the layer, so only the mean of many is a prediction. A state's shares are as the DFT code divides it among the atoms, and another division would give other shares.", "zero_of_the_shifts": "The blank only adds HfO₂ to HfO₂, which should shift nothing, yet its vacuum step lies 0.26 ± 0.05 V from that of the stack with no layer, for an unknown cause. So the zero of these shifts is unsure by about that much, and those from the blank were mostly more negative than the measured ones. This layer's mean shift is negative from the blank and positive from the stack with no layer, so the calculation doesn't show which way it moves a threshold.", "threshold_shift_of_all_cells_V": {"mean": -0.205, "standard_error": 0.081, "cells": 120, "mean_from_the_stack_with_no_layer": 0.043}, "r2SCAN": {"vacuum_step_hafnia_less_silica_eV": -2.132, "slab_gap_eV": 1.475, "highest_filled_state_shares": {"O": 0.93, "Si": 0.07, "Hf": 0.0, "Sn": 0.0, "Ca": 0.0}, "lowest_empty_state_shares": {"O": 0.6, "Si": 0.02, "Hf": 0.05, "Sn": 0.32, "Ca": 0.01}, "threshold_shift_V": 0.714, "largest_force_left_eV_per_angstrom": 0.177, "dopants": {"Ca": {"effective_coordination_number": 5.59, "oxygen_bond_angstrom": 2.411, "share_of_its_oxygens_on_Si": 0.45, "share_of_its_oxygens_on_Hf": 0.64}, "Sn": {"effective_coordination_number": 4.74, "oxygen_bond_angstrom": 2.019, "share_of_its_oxygens_on_Si": 0.48, "share_of_its_oxygens_on_Hf": 0.56}}, "Si_O_Si_bridges": 39, "oxygens_on_one_Si": 19, "O_O_bonds": 0}, "structure_from_the_learned_potentials": {"cell_angstrom": [10.5, 10.5, 29.0], "elements": "O O O O O O Si O O O O O Si Si O O Si O O Si O O Si Si O O O Si O Si Si O O O O O Si O O O Si O O Si Si Si O Si Si Si Si Si O O Si Si O O O O O Si O O Si O O O O O O O Hf O Hf Hf O Hf Hf Hf O Hf O O O O O O O Hf Hf O Hf Hf O O O O Hf O O O Hf O O O O Hf O O O O O Hf O O O Hf Hf Hf O Hf O O O Hf Hf O O O O O O O O O O Hf Hf O O O Hf O Sn Sn O O Sn O Sn O Ca O O O O Sn O O Ca O Sn O O O", "tags": "1101110100001111010000111111010101100110101000101111100111111001100000012111212122221221212121112122112121121112211121111222212211221222212111221111111111111111111111", "positions_angstrom": [[7.041, 3.864, 10.863], [1.62, 5.572, 16.225], [5.738, 10.232, 6.28], [2.372, 3.315, 14.348], [4.222, 6.042, 11.197], [3.394, 2.8, 7.134], [6.43, 6.566, 7.508], [9.748, 5.002, 10.867], [1.25, 0.537, 7.393], [0.655, 1.933, 5.272], [3.642, 8.702, 6.718], [6.142, 5.999, 9.03], [7.247, 3.37, 13.925], [5.103, 6.816, 10.039], [10.05, 1.366, 9.113], [3.165, 8.172, 12.376], [0.728, 7.141, 7.909], [2.298, 1.973, 9.539], [9.621, 7.134, 5.362], [8.644, 1.46, 8.247], [10.139, 5.967, 7.666], [3.02, 0.403, 5.6], [2.135, 3.048, 10.95], [6.316, 1.056, 12.546], [5.617, 10.328, 13.37], [6.036, 1.263, 10.976], [6.854, 7.728, 13.578], [0.749, 5.634, 10.572], [0.461, 9.756, 5.167], [3.086, 6.567, 12.267], [0.999, 1.764, 8.429], [1.643, 4.355, 10.111], [2.16, 6.698, 7.256], [0.831, 6.922, 9.556], [4.994, 2.767, 9.296], [4.944, 6.432, 6.794], [1.363, 0.512, 5.776], [7.608, 2.384, 9.026], [7.917, 1.056, 12.704], [7.773, 0.113, 8.021], [3.886, 2.03, 8.357], [8.379, 9.39, 5.85], [7.579, 2.521, 15.247], [7.14, 9.61, 6.908], [4.124, 10.233, 6.657], [3.674, 7.267, 7.429], [10.411, 2.903, 15.004], [10.28, 2.947, 6.257], [7.234, 7.655, 11.976], [4.481, 0.025, 17.758], [1.774, 9.853, 16.273], [6.409, 2.582, 10.06], [7.698, 6.128, 11.828], [0.056, 8.493, 7.313], [9.87, 8.713, 5.861], [1.5, 0.219, 19.094], [0.375, 10.494, 13.111], [1.558, 6.129, 11.921], [0.98, 2.47, 11.891], [3.495, 3.288, 11.801], [8.476, 3.804, 12.945], [9.252, 5.818, 6.31], [8.962, 2.128, 6.795], [6.022, 7.877, 10.906], [8.302, 4.669, 11.548], [9.746, 4.379, 5.666], [3.961, 7.389, 9.024], [6.796, 8.162, 7.571], [7.65, 5.815, 6.715], [4.055, 0.388, 8.151], [0.745, 3.134, 7.573], [2.989, 0.86, 13.554], [5.162, 6.652, 22.303], [8.62, 4.098, 19.719], [6.89, 8.202, 19.595], [8.697, 5.542, 18.398], [5.161, 2.768, 23.776], [5.092, 5.497, 18.356], [3.411, 4.064, 23.406], [3.3, 6.776, 15.735], [1.662, 2.768, 23.778], [6.912, 9.315, 23.404], [10.412, 0.285, 22.018], [6.911, 2.814, 21.822], [3.482, 5.844, 13.735], [5.164, 8.02, 23.774], [5.161, 10.46, 23.828], [5.277, 9.304, 18.699], [3.409, 2.813, 21.821], [4.116, 3.768, 13.676], [3.411, 9.314, 23.404], [0.017, 4.182, 17.94], [6.909, 4.064, 23.406], [10.4, 2.87, 19.673], [5.132, 4.232, 19.998], [1.006, 9.512, 17.686], [3.411, 0.286, 22.014], [1.249, 9.474, 20.128], [8.659, 6.65, 22.304], [10.415, 8.064, 21.817], [4.358, 1.715, 17.934], [3.145, 10.244, 18.916], [10.412, 9.312, 23.405], [3.172, 7.064, 17.96], [3.412, 5.536, 22.017], [1.606, 4.062, 19.946], [8.713, 1.674, 20.248], [1.661, 6.65, 22.302], [3.34, 10.283, 16.54], [7.426, 1.632, 18.006], [0.357, 1.262, 18.413], [8.662, 8.019, 23.775], [8.661, 10.461, 23.833], [6.975, 2.73, 19.681], [1.862, 1.525, 20.162], [4.981, 7.062, 20.065], [10.412, 2.812, 21.824], [6.409, 9.232, 15.173], [10.224, 8.193, 19.654], [3.641, 2.927, 19.752], [8.58, 9.194, 19.002], [5.162, 1.401, 22.303], [3.412, 8.063, 21.819], [1.661, 5.21, 23.829], [5.161, 5.21, 23.83], [1.608, 5.467, 18.481], [1.661, 1.4, 22.306], [8.663, 2.769, 23.779], [4.65, 2.923, 15.47], [5.241, 1.659, 20.253], [8.658, 5.21, 23.832], [6.91, 5.536, 22.016], [4.8, 5.796, 16.356], [6.915, 8.065, 21.818], [1.661, 8.018, 23.773], [6.914, 0.288, 22.016], [1.662, 10.459, 23.831], [3.3, 8.252, 19.671], [10.41, 4.064, 23.408], [4.514, 8.333, 14.976], [7.108, 7.713, 16.16], [8.651, 6.924, 20.206], [8.663, 1.401, 22.307], [10.409, 5.536, 22.018], [9.04, 10.027, 13.153], [10.379, 4.788, 15.489], [9.55, 6.171, 14.283], [8.554, 5.146, 16.423], [6.128, 2.333, 16.646], [10.358, 6.742, 18.263], [7.65, 6.291, 14.918], [1.091, 0.698, 15.695], [9.159, 0.415, 17.086], [6.416, 3.972, 17.897], [1.973, 8.611, 15.223], [6.459, 4.786, 14.244], [3.312, 4.255, 18.119], [3.421, 9.511, 13.762], [5.764, 0.132, 16.547], [8.33, 9.925, 15.004], [2.653, 2.548, 16.433], [8.423, 8.741, 11.797], [1.127, 1.749, 13.767], [5.956, 2.579, 13.173], [6.892, 6.566, 18.456], [1.724, 6.9, 20.092]]}, "structure_after_r2SCAN": {"cell_angstrom": [10.5, 10.5, 29.0], "elements": "O O O O O O Si O O O O O Si Si O O Si O O Si O O Si Si O O O Si O Si Si O O O O O Si O O O Si O O Si Si Si O Si Si Si Si Si O O Si Si O O O O O Si O O Si O O O O O O O Hf O Hf Hf O Hf Hf Hf O Hf O O O O O O O Hf Hf O Hf Hf O O O O Hf O O O Hf O O O O Hf O O O O O Hf O O O Hf Hf Hf O Hf O O O Hf Hf O O O O O O O O O O Hf Hf O O O Hf O Sn Sn O O Sn O Sn O Ca O O O O Sn O O Ca O Sn O O O", "tags": "1101110100001111010000111111010101100110101000101111100111111001100000012111212122221221212121112122112121121112211121111222212211221222212111221111111111111111111111", "positions_angstrom": [[7.006, 3.957, 10.752], [1.607, 5.688, 16.036], [5.738, 10.232, 6.28], [2.348, 3.398, 14.176], [4.254, 6.069, 11.19], [3.336, 2.749, 7.02], [6.43, 6.566, 7.508], [9.762, 5.046, 10.757], [1.25, 0.537, 7.393], [0.655, 1.933, 5.272], [3.642, 8.702, 6.718], [6.142, 5.999, 9.03], [7.215, 3.488, 13.759], [5.11, 6.832, 10.014], [10.05, 1.364, 9.112], [3.171, 8.25, 12.256], [0.728, 7.141, 7.909], [2.312, 2.023, 9.487], [9.621, 7.134, 5.362], [8.644, 1.46, 8.247], [10.139, 5.967, 7.666], [3.02, 0.403, 5.6], [2.166, 3.159, 10.808], [6.267, 1.161, 12.373], [5.604, 10.424, 13.214], [5.896, 1.383, 10.835], [6.888, 7.855, 13.43], [0.761, 5.692, 10.509], [0.461, 9.756, 5.167], [3.084, 6.647, 12.191], [0.999, 1.764, 8.429], [1.699, 4.475, 9.974], [2.16, 6.698, 7.256], [0.82, 7.009, 9.547], [4.996, 2.881, 9.105], [4.944, 6.432, 6.794], [1.363, 0.512, 5.776], [7.624, 2.411, 9.005], [7.87, 1.15, 12.417], [7.773, 0.113, 8.021], [3.88, 2.048, 8.25], [8.379, 9.39, 5.85], [7.557, 2.634, 15.079], [7.14, 9.61, 6.908], [4.124, 10.233, 6.657], [3.674, 7.267, 7.429], [10.391, 2.999, 14.884], [10.28, 2.947, 6.257], [7.253, 7.734, 11.831], [4.435, 0.143, 17.559], [1.748, 9.975, 16.039], [6.363, 2.682, 9.934], [7.716, 6.208, 11.7], [0.056, 8.493, 7.313], [9.87, 8.713, 5.861], [1.454, 0.313, 18.813], [0.334, 10.665, 12.817], [1.562, 6.166, 11.87], [0.964, 2.662, 11.74], [3.52, 3.365, 11.665], [8.467, 3.88, 12.806], [9.252, 5.818, 6.31], [8.962, 2.128, 6.795], [6.004, 7.951, 10.816], [8.299, 4.742, 11.407], [9.746, 4.379, 5.666], [3.961, 7.389, 9.024], [6.796, 8.162, 7.571], [7.65, 5.815, 6.715], [4.055, 0.388, 8.151], [0.745, 3.134, 7.573], [2.987, 0.928, 13.305], [5.125, 6.732, 22.088], [8.601, 4.178, 19.51], [6.856, 8.286, 19.416], [8.645, 5.637, 18.217], [5.124, 2.848, 23.562], [5.059, 5.617, 18.187], [3.374, 4.144, 23.192], [3.313, 6.92, 15.601], [1.625, 2.848, 23.564], [6.876, 9.395, 23.189], [10.375, 0.365, 21.803], [6.874, 2.894, 21.607], [3.474, 5.939, 13.658], [5.127, 8.1, 23.56], [5.124, 10.54, 23.614], [5.22, 9.394, 18.472], [3.373, 2.893, 21.607], [4.102, 3.887, 13.525], [3.375, 9.394, 23.189], [-0.016, 4.268, 17.711], [6.872, 4.144, 23.192], [10.387, 2.941, 19.446], [5.079, 4.338, 19.814], [1.039, 9.63, 17.462], [3.375, 0.366, 21.8], [1.192, 9.582, 19.879], [8.623, 6.73, 22.09], [10.378, 8.145, 21.603], [4.33, 1.841, 17.743], [3.118, 10.366, 18.706], [10.375, 9.392, 23.191], [3.133, 7.17, 17.764], [3.376, 5.617, 21.802], [1.567, 4.158, 19.74], [8.706, 1.754, 20.03], [1.624, 6.73, 22.087], [3.291, 10.493, 16.308], [7.484, 1.792, 17.748], [0.426, 1.445, 18.075], [8.625, 8.099, 23.56], [8.624, 10.541, 23.619], [6.985, 2.796, 19.465], [1.774, 1.601, 19.948], [4.931, 7.157, 19.858], [10.376, 2.892, 21.61], [6.471, 9.378, 15.044], [10.163, 8.287, 19.465], [3.616, 3.036, 19.548], [8.514, 9.28, 18.974], [5.126, 1.481, 22.089], [3.376, 8.143, 21.605], [1.624, 5.29, 23.615], [5.124, 5.29, 23.616], [1.566, 5.574, 18.291], [1.625, 1.48, 22.091], [8.626, 2.849, 23.564], [4.62, 3.051, 15.306], [5.221, 1.753, 20.035], [8.621, 5.29, 23.618], [6.873, 5.616, 21.802], [4.844, 5.963, 16.185], [6.878, 8.145, 21.604], [1.624, 8.098, 23.558], [6.877, 0.368, 21.801], [1.626, 10.539, 23.617], [3.253, 8.367, 19.464], [10.374, 4.144, 23.193], [4.563, 8.472, 14.86], [7.219, 7.869, 15.985], [8.608, 6.96, 20.0], [8.627, 1.481, 22.092], [10.372, 5.616, 21.804], [9.02, 10.146, 12.873], [10.367, 4.915, 15.329], [9.545, 6.267, 14.105], [8.522, 5.229, 16.225], [6.076, 2.45, 16.493], [10.309, 6.834, 18.066], [7.644, 6.401, 14.752], [1.034, 0.783, 15.406], [9.291, 1.33, 16.264], [6.381, 4.086, 17.721], [2.0, 8.728, 15.017], [6.442, 4.902, 14.076], [3.281, 4.371, 17.916], [3.498, 9.617, 13.604], [5.731, 0.272, 16.369], [8.32, 10.166, 14.729], [2.61, 2.657, 16.281], [8.436, 8.808, 11.58], [1.156, 1.842, 13.541], [5.939, 2.67, 13.04], [6.859, 6.668, 18.243], [1.697, 6.996, 19.885]]}, "run_times": ["melt and quench of 2 cells with the learned potential PET-MAD, 64 runs (166 atoms): 2,030 to 5,473 s each on 4 vCPUs (AMD EPYC, Intel Xeon).", "r²SCAN relaxation, 126 runs (166 atoms): 122 to 878 s each on 16 vCPUs (AMD EPYC, Intel Xeon).", "HSE06 single point, 4 runs (166 atoms): 543 to 712 s each on 16 vCPUs (AMD EPYC, Intel Xeon)."]}